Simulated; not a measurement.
{"formula": "Ca2YCu4Ge4", "space_group": "Immm", "property": "Bader charges", "method": {"name": "r²SCAN, with Bader's analysis of the density", "program": "our DFT code", "known_error": "In our tests on over 100 crystals, our DFT code's and VASP's mean charges of an element differed by 0.01 e in the median, and by about 0.3 e at most, in perchlorates, where our DFT code's match a calculation with all the electrons."}, "notes": ["Sites are numbered by element in the order of the structure's list, and are given only where an element's atoms differ by 0.05 e or more.", "A Bader charge is not an oxidation state: in a salt it's usually smaller, and in an alloy it also counts how the atoms share the space.", "Our own script averages the atoms' charges, and gives any maximum of the density on a bond between two like atoms of a non-metal or metalloid to those atoms.", "Electrons between the atoms, as in an electride, count as an atom's unless the density has a maximum there."], "values": {"mean_charges_e": {"Ca": 1.35, "Y": 1.69, "Cu": -0.2, "Ge": -0.9}, "charges_of_unlike_sites_e": {"Ge1": -1.1, "Ge2": -0.69}, "mean_basin_volumes_Å3": {"Ca": 12.7, "Y": 15.9, "Cu": 15.5, "Ge": 23.1}}, "structure": {"cell": {"a": 4.232, "b": 6.669, "c": 13.858}, "sites": [["Ca", "4i", 0, 0, 0.3715], ["Y", "2b", 0, 0.5, 0.5], ["Cu", "8l", 0, 0.1866, 0.1696], ["Ge", "4g", 0, 0.3093, 0], ["Ge", "4j", 0.5, 0, 0.2182]], "relaxed_in": "r²SCAN", "starting_structure": "a calculated one, made by putting other elements into a structure from the Materials Project or the Crystallography Open Database and relaxing it with the learned potential PET-OMat"}, "ground_state": {"method": "r²SCAN", "program": "our DFT code", "energy_above_hull_meV_per_atom": 30, "magnetic_order": "none"}, "run_times": {"this_property": ["Our DFT code, r²SCAN single point with Bader charges (11 atoms, 480 k-points): 37 s on 4 vCPUs (AMD EPYC)."]}}